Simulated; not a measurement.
{"film": "amorphous In–Zn oxide (In:Zn = 1:5)", "defect": "one added H", "method": "Plane-wave PAW DFT in VASP 6.6.1, with the potentials In_d, Ga_d_GW, Zn, O and H, at 450 eV, in a periodic amorphous cell of about 72 metal atoms, made self-consistent at the one k-point (¼, ¼, ¼). Each run begins with a rough one in PBEsol, which in a charged cell gives a BRMIX warning, as it starts from neutral atoms. Every run is a single point at a structure that r²SCAN relaxed in our DFT code, in a cell that a learned potential had quenched. A defect's structure is a minimum from a search about one site. It needn't be the lowest there, nor its charge the stable one. The cell has one defect for about 100 O, and a uniform background cancels any charge. Its O are matched to the perfect film's by the least movement, which also names any vacant site, and a distance from the defect is from the nearest of that site and its H. r²SCAN and LAK are meta-GGAs, and HSE06 is a screened hybrid. A shift is a core electron's binding energy, as XPS sees it, less its element's mean in the perfect cell. An initial-state shift has no hole, and is that of the depth of r²SCAN's 1s level, for the metals too. A shift with the hole comes from the cost in total energy of taking an electron from one atom's O 1s, In 3d, Ga 2p or Zn 2p shell and out of the cell, while the valence electrons relax, without spin, and the atoms and the other core electrons are held. That cost less the 1s level's depth is set against its mean over eight O, or two atoms of that metal, drawn at random from the perfect cell, and the difference is added to the initial-state shift. A defect's cell is aligned with the perfect one on the levels of the half of the atoms that lie furthest from the defect. The atoms described are any hydroxyl's O, the nearest metal to any H on metal and, where electrons are trapped, the nearby metal or pair of metals whose spheres gain most s electrons in r²SCAN. Beside an H, those must also match the metals that hold the electrons in our DFT code. If that leaves no O or no metal, the most changed one is added, which is that within 4 Å whose 1s level the defect moves most, up or down. In, Ga and Zn count as bonded to O within 2.65, 2.35 and 2.5 Å, and to H within 2.45, 2.2 and 2.25, and H to O within 1.3.", "film's_making": "The film is modelled by 6 cubic, periodic and stoichiometric cells of 150 atoms, with no surface and no hydrogen of their own. A learned potential cooled each from a melt, at 30 K/ps from 1,900 to 700 K, at no pressure. Most compositions were cooled more slowly, but those like this one then tend to crystallise. 2 more of this film's cells were dropped for beginning to crystallise. r²SCAN relaxed the cells to zero pressure, though a cube keeps a shear stress of about 1 GPa, and aged them: it put a vacancy (neutral, and +2) or a proton at each O, or a hydride beside each metal atom, relaxed, undid that and relaxed again, and kept any form that was over 0.04 eV lower with no O–O or metal–metal bond. A wider search can still find lower ones. A sputtered or ALD film isn't made so, and its structure may differ.", "known_errors": "An initial-state shift can have the wrong sign beside a defect: in our first 450 or so defects, r²SCAN's hole added 0.4 to 1.0 eV at a hydroxyl, and took 0.3 to 1.0 eV from a metal with trapped electrons, 0.2 ± 0.1 from a hydride's metal and 0.1 ± 0.2 from an O beside a vacancy. Beside a charged defect that was alone, with no free carriers, the shifts would be roughly 0.2 eV higher for each positive charge and lower for each negative one, which can be 100% of them, and that isn't added. The few drawn atoms leave the zero of the shifts with a hole unsure by about 0.04 eV, or 8% of a shift of 0.5 eV. In five defects' cells, a cutoff of 600 eV or four k-points moved r²SCAN's shifts by at most 0.01 eV, or 2% of their mean size. Between gases, such shifts were within about 5% of those of PySCF with all electrons, though each metal had only two or three gases. No larger cell was tried, and no second code has repeated a film.", "lab_check": "Against hydroxyls' measured O 1s shifts in eight crystalline hydroxides and oxyhydroxides, r²SCAN's were 14% (0.16 eV) off on average, mostly too small, which passes our bar of 25%. LAK's and HSE06's were 12% off. In amorphous InGaZnO₄, ZnGa₂O₄ and ZnAl₂O₄, seven separations of O 1s from a metal's line, less the same in that metal's own oxide, were 92% (0.23 eV) off in r²SCAN, which misses that bar, though the sources themselves scatter by 0.1 to 0.3 eV. The shifts of metal–metal bonds in GaSe and InSe had the right sign and were 33% too small, but are too few for a test. No shift at a vacancy or a hydride was checked.", "series": "XPS shifts: added H atoms in amorphous In–Zn oxide (In:Zn = 1:5)", "cell": {"name": "cell 3, site 88", "atoms_with_no_defect": "In12 Zn60 O78", "side_Å": 12.24, "film's_density_g/cm³": 5.92}, "charge": "+1", "hydrogen_is": "a hydroxyl", "atoms_within_4_Å_of_the_defect_or_described_below,_by_their_numbers_in_this_cell,_xyz_in_Å": "H 150: 0.00 0.00 0.00; O 126: -0.64 -0.07 0.80; O 127: 0.95 -0.10 -1.21; Zn 59: 0.44 -1.59 1.49; Zn 55: -0.33 1.03 -2.09; Zn 42: -2.01 -1.45 0.21; Zn 26: -1.36 1.97 0.92; O 113: -1.88 1.79 -1.15; Zn 24: 1.26 -1.88 -2.00; Zn 38: 2.85 0.22 -1.15; O 103: -0.92 -2.96 0.75; O 130: 2.18 -2.23 1.20; O 88: 0.79 2.70 -2.03; O 101: -3.11 -1.01 -1.39; Zn 63: 1.99 2.94 -0.56; O 136: 2.35 2.39 1.42; O 123: -0.81 2.06 2.94; Zn 21: -1.85 -1.63 -2.77; O 93: -0.44 -2.90 -2.32; O 85: -1.12 0.01 -3.61; O 120: 3.16 -1.81 -1.56", "about_this_form": ["A wider search in r²SCAN has since found a lower form at this site and charge.", "The film doesn't go back once this defect is undone, so its changes include a lasting rearrangement."], "atoms": [{"line": "O 1s of atom 126", "is": "a hydroxyl's O", "neighbours_(and_how_many_O_each_metal_has)": "Zn at 1.99 Å (4 O), Zn at 2.04 Å (4 O), Zn at 2.16 Å (5 O); H at 1.024 Å", "from_the_defect_Å": 1.02, "in_the_perfect_film": "Zn at 1.96 Å (4 O), Zn at 2.01 Å (4 O), Zn at 2.06 Å (4 O), Zn at 2.08 Å (5 O)", "moved_from_there_Å": 0.15, "initial-state_shift_in_r²SCAN_eV": 0.72, "of_which_the_change_from_the_perfect_film_eV": 0.75, "shift_with_the_hole_eV": {"r²SCAN": 1.21, "LAK": 1.34, "HSE06": 1.26}}, {"line": "Zn 2p of atom 42", "is": "the most changed metal within 4 Å", "neighbours": "O at 1.94, 1.95, 1.99 and 2.04 Å; nearest metal Zn at 2.76 Å", "from_the_defect_Å": 2.49, "in_the_perfect_film": "O at 1.93, 1.95, 1.96 and 2.01 Å; nearest metal Zn at 2.69 Å", "moved_from_there_Å": 0.11, "initial-state_shift_in_r²SCAN_eV": 0.29, "of_which_the_change_from_the_perfect_film_eV": 0.46, "shift_with_the_hole_eV": {"r²SCAN": 0.28, "LAK": 0.3, "HSE06": 0.32}}], "other_atoms_within_4_Å": {"columns": "the atom (and its neighbours), its distance from the defect in Å, its initial-state shift in r²SCAN, and the change in that from the perfect film, in eV", "rows": ["O 127 (Zn3, was Zn4) 1.54 -0.22 -0.26", "Zn 59 (4 O) 2.22 0.06 0.01", "Zn 55 (4 O) 2.36 -0.05 -0.23", "Zn 26 (5 O) 2.56 -0.07 0.02", "O 113 (InZn3) 2.84 -0.10 0.14", "Zn 24 (4 O, was 5 O) 3.03 -0.17 -0.08", "Zn 38 (4 O) 3.08 0.10 -0.05", "O 103 (In2Zn2) 3.18 -0.15 0.21", "O 130 (In2Zn2) 3.34 -0.73 0.00", "O 88 (InZn3) 3.47 0.40 0.27", "O 101 (Zn4) 3.55 0.62 0.53", "Zn 63 (4 O) 3.59 0.63 0.12", "O 136 (InZn3) 3.64 0.10 0.01", "O 123 (Zn4) 3.68 -0.12 0.01", "Zn 21 (4 O) 3.71 0.05 0.03", "O 93 (InZn3) 3.74 0.23 0.17", "O 85 (Zn4) 3.78 0.57 0.21", "O 120 (InZn4) 3.97 -0.64 0.04"]}, "initial-state_shifts_in_r²SCAN_of_the_cell's_77_O_other_than_a_hydroxyl's": {"mean_change_from_the_perfect_film_of_the_11_within_4_Å_eV": 0.12, "greatest_eV": {"here": 0.62, "at_the_same_sites_in_the_perfect_film": 0.75}, "number_over_+0.8_eV": {"here": 0, "at_the_same_sites_in_the_perfect_film": 0}}, "rough_addition_to_the_shifts_beside_the_defect_if_it_were_alone,_with_no_background_or_free_carriers,_as_a_point_charge_in_the_film's_calculated_static_permittivity_eV": 0.23, "mean_seconds_for_one_hole_on_16_vCPUs,_with_the_last_two_starting_from_r²SCAN's_orbitals": {"the start in PBEsol": 202, "r²SCAN": 320, "LAK": 448, "HSE06": 2250}, "run_times": ["r²SCAN ground state, with core levels and field gradients, in VASP, 2 runs (150 to 151 atoms): 295 to 383 s each on 16 vCPUs (AMD EPYC).", "single points with a core hole in r²SCAN, then LAK, then HSE06, in VASP, 2 runs (151 atoms): 3,160 to 3,284 s each on 16 vCPUs (AMD EPYC, Intel Xeon).", "LAK ground state, with core levels and field gradients, in VASP (151 atoms): 450 s on 16 vCPUs (AMD EPYC).", "HSE06 ground state, with core levels and field gradients, in VASP (151 atoms): 1,754 s on 16 vCPUs (Intel Xeon)."]}